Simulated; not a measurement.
{"formula": "PdAu2", "space_group": "C2/m", "property": "plasma frequency and Fermi velocity", "method": {"name": "r²SCAN", "program": "The DFT code and BoltzTraP2 26.3.1", "known_error": "In our tests on 28 metals, its plasma frequencies missed the measured ones by 13% in the median and were mostly too high, most of all in the magnets Fe and FeSn, at 1.7 and 2.6 times the measured."}, "notes": ["BoltzTraP2 interpolated the bands from 4228 irreducible k-points. The sums over the Fermi surface are at 300 K, without spin–orbit coupling. The plasma frequency is Drude's, unscreened. All electrons are taken to have one mean free path λ, which isn't calculated. Correlations that make electrons heavier are left out."], "structure": {"cell": {"a": 8.844, "b": 4.116, "c": 5.689, "beta": 105.87}, "sites": [["Pd", "4i", 0.3329, 0, 0.1674], ["Au", "2a", 0, 0, 0], ["Au", "2c", 0, 0, 0.5], ["Au", "4i", 0.3332, 0, 0.6717]], "relaxed_in": "r²SCAN", "starting_structure": "a calculated one from the Alexandria database"}, "values": {"plasma_frequency_eV": 6.39, "rms_fermi_velocity_1e5_m_per_s": 9.12, "resistivity_times_mean_free_path_1e-16_ohm_m2": 11.5, "lowest_plasma_frequency_eV": 6.18, "highest_plasma_frequency_eV": 6.65, "resistivity_times_mean_free_path_along_best_axis_1e-16_ohm_m2": 10.6, "resistivity_times_mean_free_path_along_worst_axis_1e-16_ohm_m2": 12.7}, "ground_state": {"method": "r²SCAN", "program": "dft", "energy_above_hull_meV_per_atom": 5, "magnetic_order": "none"}, "notes_on_the_results": {"notes": ["The plasma frequency is 6.65 eV at 11° from the normal to the ab plane, 6.32 along b and 6.18 at 11° from a, with a root mean square of 6.39.", "The resistivity times λ is 10.6 × 10⁻¹⁶ Ω m² at 15° from the normal to the ab plane, 11.4 along b and 12.7 at 15° from a, with a harmonic mean of 11.5."]}, "run_times": {"this_property": ["r²SCAN single point with band energies (6 atoms, 480 k-points, bands at 224 k-points): 21 s on 4 vCPUs (AMD EPYC).", "r²SCAN single point with band energies, 9 runs (6 atoms, 480 k-points): from 8 s (bands at 320 k-points) to 20 s (bands at 1,410 k-points) on 16 vCPUs (AMD EPYC), summing to 1.9 min.", "BoltzTraP2, band interpolation and Boltzmann transport, 3 runs (6 atoms, 5 bands): from 9 s (224 irreducible k-points) to 16 s (1,700 irreducible k-points) on 4 vCPUs (AMD EPYC), summing to 34 s.", "BoltzTraP2, band interpolation and Boltzmann transport (6 atoms, 5 bands, 4,228 irreducible k-points): 67 s on 32 vCPUs (AMD EPYC).", "Together these used 71 vCPU-minutes."]}}